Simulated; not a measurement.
{"formula": "La2TiPt3Si4", "space_group": "P-4m2", "property": "electric field gradients and quadrupole couplings", "method": {"name": "r²SCAN", "program": "dft", "known_error": "These runs use's own PAW data, which differ from the ground state's."}, "notes": ["The gradients are for atoms at rest. Vzz is the tensor's principal value of largest size. A coupling is the size of eQVzz/h, for the isotope's tabulated quadrupole moment Q (Stone, IAEA, INDC(NDS)-0833, 2021). A site's number counts its element's sites in the structure's order.", "Spin–orbit coupling is left out, which can move the gradients at and beside Pt. In our tests it moved some heavy elements' by next to nothing, and Bi's in Bi₂Se₃ by over half."], "caution": "Some of these results are doubtful; see the notes after them.", "values": {"sites": {"La": {"Vzz_1e21_V_per_m2": 3.74, "asymmetry": 0.37, "isotope": "139La", "quadrupole_coupling_size_MHz": 18.6, "highest_NQR_line_MHz": 3.94}, "Ti": {"Vzz_1e21_V_per_m2": -0.24, "asymmetry": 0.0, "isotope": "49Ti", "quadrupole_coupling_size_MHz": 1.42, "highest_NQR_line_MHz": 0.304}, "Pt1": {"Vzz_1e21_V_per_m2": 10.8, "asymmetry": 0.0, "Vzz_axis": "along c"}, "Pt2": {"Vzz_1e21_V_per_m2": 5.86, "asymmetry": 0.26, "Vzz_axis": "at right angles to c"}, "Si1": {"Vzz_1e21_V_per_m2": -3.03, "asymmetry": 0.0}, "Si2": {"Vzz_1e21_V_per_m2": -3.05, "asymmetry": 0.0}, "Si3": {"Vzz_1e21_V_per_m2": -3.71, "asymmetry": 0.42}}}, "structure": {"cell": {"a": 4.241, "c": 10.357}, "sites": [["La", "2g", 0, 0.5, 0.2591], ["Ti", "1a", 0, 0, 0], ["Pt", "1b", 0.5, 0.5, 0], ["Pt", "2g", 0, 0.5, 0.6163], ["Si", "1c", 0.5, 0.5, 0.5], ["Si", "1d", 0, 0, 0.5], ["Si", "2g", 0, 0.5, 0.8603]], "relaxed_in": "r²SCAN", "starting_structure": "a calculated one from the Alexandria database"}, "ground_state": {"method": "r²SCAN", "program": "dft", "energy_above_hull_meV_per_atom": 12, "magnetic_order": "none"}, "notes_on_the_results": {"notes": ["By Löwdin's projections in the DFT code, Pt1's d orbitals hold 8.92 electrons, and dxy + dx²−y² − (dxz + dyz)/2 − dz² is −0.02, with z along the axis of Vzz; Pt2's d orbitals hold 8.91 electrons, and dxy + dx²−y² − (dxz + dyz)/2 − dz² is +0.04, with z along the axis of Vzz. These counts move charge from anions to cations, so they compare only between sites with like neighbours, and to about 0.03 electron. A positive imbalance makes Vzz more positive, but uneven p orbitals, which aren't counted, often outweigh it.", "The gradient at Pt1 and Pt2 is what is left of large parts that cancel.", "At La, Ti, Si1, Si2 and Si3, a coarser mesh of k-points may change the gradient by up to a quarter, or by 0.04 × 10²¹ V/m² where it is small.", "We haven't compared a gradient at Pt1 and Pt2 with measurement, so the known error doesn't cover it."]}, "run_times": {"this_property": ["r²SCAN single point with electric field gradients (10 atoms, 2,250 k-points): 2.8 min on 4 vCPUs (Intel Xeon).", "r²SCAN single point with electric field gradients on a coarser k-mesh as a check (10 atoms, 968 k-points): 25 s on 4 vCPUs (Intel Xeon).", "r²SCAN single point (10 atoms, 486 k-points): 38 s on 4 vCPUs (AMD EPYC).", "Together these used 16 vCPU-minutes."]}}